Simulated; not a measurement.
{"formula": "C12H5CrF10O2P", "space_group": "P-1", "property": "relaxed structure and formation energy", "method": {"name": "r²SCAN+rVV10", "program": "dft", "known_error": "On molecular and organic crystals with hydrogen in our tests, none with a Hubbard U, it put 14 formation energies 0.1 eV per atom below their measured enthalpies, and made volumes 5% too small, on average. Its competing phases and elements may have used any of our builds. Put on one zero, their energies agreed within 0.13 meV per atom in nine of ten, but about one magnetic run in fifty ended in another state."}, "notes": ["The hull is built from a list of measured and predicted phases of these elements, in the same method. Most of those were relaxed by a learned potential and then loosely by DFT, which in a few left the potential's cell as it was.", "In our tests the cohesive energies of 22 transition metals missed by 0.4 eV per atom on average, and a compound carries its elements' errors in proportion.", "The cohesive energy is relative to free atoms, and not to free molecules.", "An organic compound can lie far above the hull and still keep, since its bonds change only over high barriers.", "The groups are judged by their atoms' distances, and leave out bonds to metals.", "A label such as H1 counts that element's sites, in the structure's order.", "Our list of phases has no other structure of this formula, so none was compared.", "In a crystal of molecules, the gap in r²SCAN+rVV10 was typically 35 to 45% narrower than by G₀W₀ in our tests."], "structure": {"cell": {"a": 7.853, "b": 9.57, "c": 10.293, "alpha": 75.16, "beta": 71.12, "gamma": 73.09}, "sites": [["Cr", "2i", 0.0524, 0.4825, 0.2724], ["H", "2i", 0.0608, 0.8002, 0.5842], ["H", "2i", 0.0914, 0.2097, 0.1667], ["H", "2i", 0.3125, 0.4398, 0.445], ["H", "2i", 0.3515, 0.335, 0.053], ["H", "2i", 0.4668, 0.4453, 0.1952], ["C", "2i", 0.0565, 0.2501, 0.3715], ["C", "2i", 0.0782, 0.5901, 0.0967], ["C", "2i", 0.1172, 0.3132, 0.4541], ["C", "2i", 0.1444, 0.254, 0.2282], ["C", "2i", 0.1619, 0.7996, 0.3186], ["C", "2i", 0.1898, 0.5025, 0.7111], ["C", "2i", 0.2241, 0.1602, 0.7025], ["C", "2i", 0.2653, 0.3871, 0.3861], ["C", "2i", 0.2781, -0.0035, 0.682], ["C", "2i", 0.2693, 0.8384, 0.1638], ["C", "2i", 0.29, 0.3264, 0.1642], ["C", "2i", 0.3542, 0.3897, 0.2436], ["P", "2i", 0.0236, 0.311, 0.6421], ["O", "2i", 0.1053, 0.6508, 0.9815], ["O", "2i", 0.3423, 0.4997, 0.7008], ["F", "2i", 0.0942, 0.9306, 0.3662], ["F", "2i", 0.1568, 0.9197, 0.7697], ["F", "2i", 0.153, 0.9072, 0.0853], ["F", "2i", 0.2016, 0.1547, 0.8396], ["F", "2i", 0.2925, 0.9876, 0.5513], ["F", "2i", 0.289, 0.7148, 0.3873], ["F", "2i", 0.3772, 0.2141, 0.6299], ["F", "2i", 0.378, 0.9279, 0.1522], ["F", "2i", 0.3761, 0.7162, 0.1151], ["F", "2i", 0.4423, 0.9324, 0.7079]], "relaxed_in": "r²SCAN+rVV10", "before_relaxation": {"source": "a measured one from the Crystallography Open Database", "space_group": "P-1", "cell": {"a": 7.989, "b": 9.767, "c": 10.583, "alpha": 73.26, "beta": 69.9, "gamma": 73.13}, "sites": [["Cr", "2i", 0.0586, 0.4863, 0.2761], ["H", "2i", 0.0403, 0.788, 0.5881], ["H", "2i", 0.1212, 0.2279, 0.1851], ["H", "2i", 0.2918, 0.436, 0.4444], ["H", "2i", 0.3548, 0.3469, 0.0796], ["H", "2i", 0.4527, 0.4487, 0.2093], ["C", "2i", 0.0598, 0.2562, 0.3745], ["C", "2i", 0.0825, 0.593, 0.098], ["C", "2i", 0.1131, 0.3173, 0.4577], ["C", "2i", 0.1534, 0.2639, 0.2347], ["C", "2i", 0.1693, 0.7981, 0.3169], ["C", "2i", 0.1824, 0.5018, 0.7064], ["C", "2i", 0.2087, 0.1585, 0.704], ["C", "2i", 0.2598, 0.3921, 0.3928], ["C", "2i", 0.2627, 0, 0.684], ["C", "2i", 0.2794, 0.8407, 0.1653], ["C", "2i", 0.2983, 0.3365, 0.1736], ["C", "2i", 0.3552, 0.3979, 0.2529], ["P", "2i", 0.0158, 0.3095, 0.643], ["O", "2i", 0.1031, 0.6511, 0.9841], ["O", "2i", 0.3315, 0.5003, 0.6957], ["F", "2i", 0.1042, 0.9244, 0.3641], ["F", "2i", 0.1413, 0.9229, 0.7673], ["F", "2i", 0.1699, 0.9079, 0.087], ["F", "2i", 0.181, 0.1488, 0.839], ["F", "2i", 0.2827, 0.9959, 0.5548], ["F", "2i", 0.2916, 0.7118, 0.3853], ["F", "2i", 0.3613, 0.2139, 0.635], ["F", "2i", 0.3847, 0.9289, 0.1536], ["F", "2i", 0.3861, 0.724, 0.118], ["F", "2i", 0.4214, 0.9354, 0.7109]]}}, "values": {"formation_energy_eV_per_atom": -0.85, "energy_above_hull_meV_per_atom": 534, "cohesive_energy_eV_per_atom": 4.92, "band_gap_eV": 2.95, "gap_is_direct": true, "least_direct_gap_eV": 2.95, "density_g_per_cm3": 2.19, "volume_Å3_per_atom": 11.11, "magnetic_order": "none", "covalent_groups_of_non_metals_per_formula_unit": {"C10H5F10P": 1, "CO": 2}, "dimensions_of_bonding": 0, "is_polar": false, "nearest_neighbours_Å": {"H–C": 1.08, "C–O": 1.16, "C–F": 1.33, "C–C": 1.4, "Cr–C": 1.82, "C–P": 1.83}, "neighbours": {"Cr": "8 C (2 at 1.82 and 6 at 2.19 to 2.23 Å, the nearest two 90° apart) and 1 P at 2.21 Å", "H1, H2, H3, H4 and H5": "1 C at 1.08 Å", "C1, C4, C8, C11 and C12": "1 H at 1.08 Å, 2 C at 1.40 to 1.43 Å (C–C–C 120 to 121°) and 1 Cr at 2.19 to 2.22 Å", "C2 and C6": "1 O at 1.16 Å and 1 Cr at 1.82 Å (O–C–Cr 175 to 177°)", "C3": "2 C at 1.42 and 1.43 Å (118° apart), 1 P at 1.83 Å and 1 Cr at 2.23 Å", "C5 and C7": "2 F at 1.35 to 1.36 Å (107° apart), 1 C at 1.55 Å and 1 P at 1.92 to 1.95 Å", "C9 and C10": "3 F at 1.33 to 1.34 Å and 1 C at 1.55 Å", "P": "3 C (1 at 1.83, 1 at 1.92 and 1 at 1.95 Å) and 1 Cr at 2.21 Å", "O1 and O2": "1 C at 1.16 Å", "F1, F2, F3, F4, F5, F6, F7, F8, F9 and F10": "1 C at 1.33 to 1.36 Å"}, "lowest_mixture_of_other_formulas": [{"formula": "C", "share_of_atoms": 0.379}, {"formula": "(H3O)PF6", "space_group": "P-1", "share_of_atoms": 0.355, "formation_energy_eV_per_atom": -2.203, "structure_is_by_analogy": true}, {"formula": "CrF3", "space_group": "R-3c", "share_of_atoms": 0.129, "formation_energy_eV_per_atom": -3.133, "structure_is_from": "the Materials Project"}, {"formula": "(H3O)(HF)F", "space_group": "P2_1/c", "share_of_atoms": 0.113, "formation_energy_eV_per_atom": -1.46, "structure_is_from": "the Materials Project"}, {"formula": "CO2", "space_group": "Pa-3", "share_of_atoms": 0.024, "formation_energy_eV_per_atom": -1.384, "structure_is_from": "the Materials Project"}], "energy_above_that_mixture_meV_per_atom": 534}, "measured": ["The calculation began from the structure of COD 4323707 (Inorganic Chemistry, 1997, doi:10.1021/ic970672z)."], "notes_on_the_results": {"notes": ["DFT reaches this structure both by itself and after a learned potential has taken the relaxation's first steps. No distortion of lower symmetry was looked for, except any that an order of spins or orbitals brings, so the crystal may be unstable against one.", "Its volume ends 5% smaller than in the measured structure from which it began. The calculation leaves out thermal and zero-point expansion.", "The strongest bonds, judged by their lengths, form separate Cr₂H₁₀C₂₄P₂O₄F₂₀ groups, and the shortest contact between those is H–F at 2.29 Å. Between atoms other than H it is F–F at 2.84 Å.", "The formation energy is relative to antiferromagnetic bcc Cr, H₂ molecules, graphite, black P (measured enthalpies usually start from red P or else from white P, which lies higher), O₂ molecules and F₂ molecules.", "No moments survive from a start with parallel spins.", "The band gap is direct, at the zone-boundary point k = (0.5, 0.5, 0.5). Here k is in the reciprocal axes of the conventional cell."]}, "run_times": {"relaxation_and_ground_state": ["The learned potential PET-OMat, first guess at the structure, which DFT may not use (62 atoms): 27 s on 4 vCPUs (Intel Xeon).", "r²SCAN+rVV10 single point, 2 runs (62 atoms, spin-polarised): 22 s (12 k-points) and 46 s (18 k-points) on 16 vCPUs (Intel Xeon).", "r²SCAN+rVV10 relaxation, 5 runs (62 atoms): from 20 s (12 k-points, 4 steps) to 56 s (12 k-points, 11 steps) on 16 vCPUs (Intel Xeon), summing to 3.0 min.", "r²SCAN+rVV10 single point with band energies, 2 runs (62 atoms, 18 k-points): 26 s (bands at 24 k-points) and 40 s (bands at 77 k-points) on 16 vCPUs (Intel Xeon).", "Together these used 86 vCPU-minutes."]}}